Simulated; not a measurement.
{"formula": "Mn3B7O13Cl", "space_group": "F-43c", "property": "a calculation that gave no result", "of": {"calculation": "magnetocrystalline anisotropy", "settings": {"functional": "r2SCAN", "self-consistent": false}}, "method": {"name": "magnetocrystalline anisotropy, for the crystal as relaxed in r²SCAN+U (U = 1.7 eV on Mn)", "program": "dft"}, "notes": ["The remaining notes are on the crystal's structure and ground state.", "In our tests on oxides of divalent Mn or Ni, the gap in r²SCAN with a U was mostly too narrow, by up to 1.8 eV.", "r²SCAN+U can choose the wrong magnetic order, or give one to a crystal that really has none."], "caution": "The crystal's structure or ground state is in some doubt; see the notes after the results.", "structure": {"cell": {"a": 12.251}, "sites": [["Mn", "24c", 0, 0.25, 0.25], ["B", "24d", 0.25, 0, 0], ["B", "32e", 0.0797, 0.0797, 0.0797], ["O", "8a", 0, 0, 0], ["O", "96h", 0.0218, 0.0945, 0.18], ["Cl", "8b", 0.25, 0.25, 0.25]], "relaxed_in": "r²SCAN+U (U = 1.7 eV on Mn)", "starting_structure": "a calculated one from the Materials Cloud three-dimensional crystals database, as copied in the data set Massive Atomic Diversity"}, "ground_state": {"method": "r²SCAN+U", "program": "dft", "energy_above_hull_meV_per_atom": 14, "magnetic_order": "antiferromagnetic"}, "notes_on_the_results": {"notes": ["The anisotropy is not settled, since the spins' response to spin–orbit coupling comes out unstable. An unstable response may be the method's fault, or the calculated collinear order may be no minimum.", "The remaining notes are on the crystal's structure and ground state.", "The crystal lies 14 meV per atom above another structure of this formula, one from the Materials Project in space group Pca2_1.", "In rougher runs, whose k-points may differ, another magnetic order lies only 1.6 meV per Mn above the one that is given, and has a gap in r²SCAN+U that is about 0.4 eV narrower."]}, "run_times": {"this_calculation": ["r²SCAN single point with force-theorem magnetic anisotropy, stopped by an error, 3 runs (48 atoms, 3×3×3 k-mesh, spin-polarised): 61 s to 1.9 min each on 16 vCPUs (AMD EPYC), summing to 4.3 min."]}}